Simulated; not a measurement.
{"formula": "K2YSbTe4", "space_group": "P2/m", "property": "effective masses", "method": {"name": "r²SCAN+rVV10 without spin–orbit coupling or phonons, as the bare bands' conductivity masses, averaged over each edge's carriers at 300 K", "program": "The DFT code and BoltzTraP2 26.3.1", "known_error": "In our tests against HSE06 with spin–orbit coupling, r²SCAN's mean masses were 8% off for the electrons of 12 semiconductors and 13% off for the holes of nine, which were mostly too light."}, "notes": ["A carrier's mass is the harmonic mean over directions.", "The distance to the next band is the least at one k-point, among the states within 0.1 eV of the edge.", "Spin–orbit coupling on its heavy atoms can change the masses markedly.", "Coordinates of k are in the reciprocal axes of the conventional cell.", "The remaining notes are on the crystal's structure and ground state.", "The gap in r²SCAN+rVV10 is typically 20 to 30% too narrow, by our tests.", "With spin–orbit coupling a gap in r²SCAN+rVV10 is usually too narrow, so it needn't be nearer the real one than the gap without."], "values": {"electron_mass_mₑ": 0.26, "electron_masses_by_direction_mₑ": {"along b": 0.15, "at 3° from a": 0.32, "at 3° from the normal to the ab plane": 0.64}, "electron_density_of_states_mass_mₑ": 0.33, "effective_density_of_conduction_states_at_300_K_per_cm3": 4.7e+18, "conduction_bottom_at": "zone-boundary point k = (0.5, 0, 0)", "distance_to_the_next_conduction_band_eV": 0.62, "hole_mass_mₑ": 0.91, "hole_masses_by_direction_mₑ": {"along a": 0.46, "along b": 1.0, "normal to the ab plane": 9.4}, "hole_density_of_states_mass_mₑ": 2.3, "effective_density_of_valence_states_at_300_K_per_cm3": 8.7e+19, "valence_top_at": "zone-boundary point k = (0, 0.5, 0)", "distance_to_the_next_valence_band_eV": 0.27}, "structure": {"cell": {"a": 7.782, "b": 4.455, "c": 8.49, "beta": 107.49}, "sites": [["K", "1a", 0, 0, 0], ["K", "1e", 0.5, 0.5, 0], ["Y", "1f", 0, 0.5, 0.5], ["Sb", "1g", 0.5, 0, 0.5], ["Te", "2m", 0.2378, 0, 0.71], ["Te", "2n", 0.2637, 0.5, 0.2905]], "relaxed_in": "r²SCAN+rVV10", "starting_structure": "a calculated one from the Alexandria database"}, "ground_state": {"method": "r²SCAN+rVV10", "program": "dft", "energy_above_hull_meV_per_atom": 3, "magnetic_order": "none"}, "run_times": {"this_property": ["r²SCAN+rVV10 single point with band energies, 6 runs (8 atoms, 32 k-points): from 4 s (bands at 63 k-points) to 18 s (bands at 280 k-points) on 16 vCPUs, summing to 60 s.", "BoltzTraP2, band interpolation and Boltzmann transport (8 atoms, 4 bands, 628 irreducible k-points): 25 s on 4 vCPUs (Intel Xeon).", "Together these used 18 vCPU-minutes."]}}